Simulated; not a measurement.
{"series": "CH3CNCH3*, on the clean faces of conductors", "what_changes": "the face", "about": "These values are gathered from the members' own records, and the series may have further members that aren't given here. A pair of members is compared in the methods that have both. The methods disagree on it if two put it in opposite orders, each by more than any stated margin, and it's otherwise too close to tell if one is within that margin. Signs are counted likewise. A percentage is null where the mean size is within the margin. Agreement between methods doesn't show that they're right.", "quantities": [{"quantity": "the energy of 3 CH4(g) + NH3(g) → CH3CNCH3* + 4.5 H2(g), in eV", "methods_and_checks": ["Plane-wave PAW DFT. rev-vdW-DF2 made the structures and vibrations, from starts that learned potentials proposed, and r²SCAN+rVV10, optB88-vdW and RPBE are single points on those structures. optB88-vdW is close kin to rev-vdW-DF2, so their agreement shows little, and RPBE has no dispersion, so it binds large fragments too weakly. A star marks what is adsorbed. Each fragment is alone in its cell on a clean face, where a film that grows is crowded and rough. Energies are electronic, with no zero-point energy unless they say so. Against 9 binding energies of H, O and small molecules on Ru, Rh and Ir, derived from measurements, the mean absolute error was 0.33 eV (29% of the mean size) in rev-vdW-DF2, 0.49 (43%) in r²SCAN+rVV10, 0.33 (29%) in optB88-vdW and 0.29 (25%) in RPBE. In rev-vdW-DF2, all of them were too strong. RPBE's error is mostly that of NH₃ and two alkanes, which it binds too weakly or not at all. In rev-vdW-DF2, 7 differences between them of over 0.2 eV (0.61 on average) were 25% off, and 100% had the right sign. So rev-vdW-DF2 missed our pass mark (0.2 eV and 25%, with differences under 50% off and 85% right in sign). Trends between faces are barely tested. No measured case had a halogen, a precursor or a large ligand, or was on Mo or a compound."], "members": [{"member": "Al₃Sc(111)", "rev-vdW-DF2": 2.07, "r²SCAN+rVV10": 2.43, "optB88-vdW": 1.97, "RPBE": 3.46}, {"member": "CoSi₂(110)", "rev-vdW-DF2": 1.94, "r²SCAN+rVV10": 2.22, "optB88-vdW": 1.81, "RPBE": 3.23}, {"member": "CsCl-type RuSi(110)", "rev-vdW-DF2": 2.51, "r²SCAN+rVV10": 2.97, "optB88-vdW": 2.48, "RPBE": 3.85}, {"member": "Cu(111)", "rev-vdW-DF2": 3.27, "r²SCAN+rVV10": 3.46, "optB88-vdW": 3.2, "RPBE": 4.63}, {"member": "IrAl(110)", "rev-vdW-DF2": 2.04, "r²SCAN+rVV10": 2.26, "optB88-vdW": 2.05, "RPBE": 3.44}, {"member": "IrSi(011)", "rev-vdW-DF2": 1.76, "r²SCAN+rVV10": 1.94, "optB88-vdW": 1.75, "RPBE": 3.07}, {"member": "MnP-type RhSi(011)", "rev-vdW-DF2": 2.17, "r²SCAN+rVV10": 2.47, "optB88-vdW": 2.12, "RPBE": 3.5}, {"member": "NiAl(100)", "rev-vdW-DF2": 1.33, "r²SCAN+rVV10": 1.69, "optB88-vdW": 1.17, "RPBE": 2.66}, {"member": "NiAl(110)", "rev-vdW-DF2": 2.65, "r²SCAN+rVV10": 2.88, "optB88-vdW": 2.62, "RPBE": 4.11}, {"member": "NiSi(010)", "rev-vdW-DF2": 1.69, "r²SCAN+rVV10": 1.87, "optB88-vdW": 1.61, "RPBE": 3.0}, {"member": "NiSi(111)", "rev-vdW-DF2": 1.82, "r²SCAN+rVV10": 2.06, "optB88-vdW": 1.73, "RPBE": 3.06}, {"member": "Ni₂Al₃(10-11)", "rev-vdW-DF2": 1.62, "r²SCAN+rVV10": 1.93, "optB88-vdW": 1.47, "RPBE": 3.01}, {"member": "RhAl(110)", "rev-vdW-DF2": 2.33, "r²SCAN+rVV10": 2.6, "optB88-vdW": 2.3, "RPBE": 3.74}, {"member": "Ru(10-11)", "rev-vdW-DF2": 1.21, "r²SCAN+rVV10": 1.46, "optB88-vdW": 1.21, "RPBE": 2.83}, {"member": "RuAl(100)", "rev-vdW-DF2": 2.22, "r²SCAN+rVV10": 2.73, "optB88-vdW": 2.06, "RPBE": 3.24}, {"member": "ScSi(010)", "rev-vdW-DF2": 2.27, "r²SCAN+rVV10": 2.67, "optB88-vdW": 2.13, "RPBE": 3.42}, {"member": "η₂-CuAl(001)", "rev-vdW-DF2": 2.0, "r²SCAN+rVV10": 2.41, "optB88-vdW": 1.82, "RPBE": 3.12}, {"member": "θ-CuAl₂(001)", "rev-vdW-DF2": 2.17, "r²SCAN+rVV10": 2.54, "optB88-vdW": 2.02, "RPBE": 3.38}, {"member": "θ-CuAl₂(101)", "rev-vdW-DF2": 2.51, "r²SCAN+rVV10": 2.78, "optB88-vdW": 2.39, "RPBE": 3.75}], "agreement": {"margin": 0.05, "all methods but RPBE": {"on_each_member's_sign": {"agree": 19, "disagree": 0}, "on_each_pair's_order": {"agree": 148, "disagree": 9, "too_close_to_tell": 14}}, "all methods": {"on_each_member's_sign": {"agree": 19, "disagree": 0}, "on_each_pair's_order": {"agree": 140, "disagree": 17, "too_close_to_tell": 14}}, "r²SCAN+rVV10 against rev-vdW-DF2": {"on_each_member's_sign": {"agree": 19, "disagree": 0}, "on_each_pair's_order": {"agree": 155, "disagree": 4, "too_close_to_tell": 12}, "mean_difference": 0.305, "mean_absolute_difference_as_percent_of_the_mean_size": 14.6, "mean_absolute_difference_in_changes_between_members_as_percent_of_their_mean_size": 20.5}, "optB88-vdW against rev-vdW-DF2": {"on_each_member's_sign": {"agree": 19, "disagree": 0}, "on_each_pair's_order": {"agree": 157, "disagree": 0, "too_close_to_tell": 14}, "mean_difference": -0.0879, "mean_absolute_difference_as_percent_of_the_mean_size": 4.3, "mean_absolute_difference_in_changes_between_members_as_percent_of_their_mean_size": 13.3}, "RPBE against rev-vdW-DF2": {"on_each_member's_sign": {"agree": 19, "disagree": 0}, "on_each_pair's_order": {"agree": 147, "disagree": 7, "too_close_to_tell": 17}, "mean_difference": 1.31, "mean_absolute_difference_as_percent_of_the_mean_size": 63.0, "mean_absolute_difference_in_changes_between_members_as_percent_of_their_mean_size": 27.5}}}]}